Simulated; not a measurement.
{"formula": "NaSmCoWO6", "space_group": "P2_1", "property": "electronic permittivity and Born charges", "method": {"name": "HSE06 perturbation theory, with the ions held, on the structure from r²SCAN+U (U = 2.3 eV on Co and 3 eV on W), in its magnetic order", "program": "our DFT code", "known_error": "In our tests of HSE06 on 15 magnetic insulators, beside four in which it gave no value or didn't finish, the electronic permittivity was typically 6% from the measured one, and no crystal's mean error was much over 10%, except in two compounds of Eu, whose values were 20 and 51% too high, but no tested crystal had 4f in the core."}, "notes": ["The indices and the reflectance, at normal incidence, hold well below the gap and above the vibrations, and the polarisability is by Clausius and Mossotti's relation. A single permittivity is a mean over directions, and the single index and the reflectance follow from the mean electronic permittivity. The principal indices are listed lowest first, and the birefringence is their spread.", "Tensors have x along a and y in the plane of a and b, and a Born tensor is that of the atom at its site's listed position, with a row for each direction of the field. An element's sites are numbered in the structure's order.", "The structure's stability wasn't tested in HSE06.", "The values leave out spin–orbit coupling.", "The remaining notes are on the crystal's structure and ground state.", "Sm is calculated as trivalent, with its 4f electrons held in the core, so their moment and levels are left out. Its PAW file is pslibrary's, regenerated with an added f projector that was set by agreement with VASP.", "Sm's empty 4f level may really lie below the conduction band, and narrow the gap.", "The ground state's band edges weren't searched for again with spin–orbit coupling, so its gap with that may be too wide. VASP's runs for spin–orbit coupling didn't start from the ground state's filling of the orbitals, and with a U they may have ended in others.", "In our tests on oxides, the gap in r²SCAN with a U missed measured ones by 0.5 eV on average, and was about as often too wide as too narrow.", "With spin–orbit coupling a gap in r²SCAN+U is usually too narrow, so it needn't be nearer the real one than the gap without.", "The ground state's values with spin–orbit coupling are our DFT code's without it, plus the changes that VASP finds in r²SCAN+U, since our DFT code can't add it with our PAW files that hold 4f electrons in the core.", "r²SCAN+U can choose the wrong magnetic order, or give one to a crystal that really has none."], "values": {"electronic_permittivity": 4.32, "refractive_index": 2.08, "principal_refractive_indices": [2.044, 2.085, 2.103], "birefringence": 0.059, "reflectance_below_the_gap": 0.123, "electronic_polarisability_Å3_per_formula_unit": 14.7, "electronic_permittivity_tensor": [[4.34, 0, -0.02], [0, 4.42, 0], [-0.02, 0, 4.18]], "born_charges_e": [{"site": "Na", "mean": 1.16, "tensor": [[1.12, -0.01, 0.11], [-0.05, 1.11, 0.03], [-0.05, -0.08, 1.24]]}, {"site": "Sm", "mean": 3.9, "tensor": [[4.18, -0.29, -0.03], [-0.29, 4.08, -0.3], [-0.04, -0.19, 3.43]]}, {"site": "Co", "mean": 2.65, "tensor": [[2.54, 0.25, -0.27], [-0.19, 2.75, -0.04], [0.22, 0.03, 2.67]]}, {"site": "W", "mean": 6.88, "tensor": [[6.97, 0.33, 0.21], [-0.01, 7.17, -0.07], [-0.3, -0.08, 6.49]]}, {"site": "O1", "mean": -2.31, "tensor": [[-3.15, -1.16, 0.18], [-1.41, -2.36, -0.03], [0.03, -0.09, -1.43]]}, {"site": "O2", "mean": -2.36, "tensor": [[-2.16, -1.17, -0.08], [-1.19, -3.41, 0.13], [-0.24, -0.06, -1.51]]}, {"site": "O3", "mean": -2.53, "tensor": [[-2.41, 0.23, 0.44], [0.35, -2.14, 0.12], [0.34, 0.11, -3.04]]}, {"site": "O4", "mean": -2.22, "tensor": [[-1.28, -0.11, 0.47], [-0.02, -1.18, 0.26], [0.73, 0.24, -4.21]]}, {"site": "O5", "mean": -2.59, "tensor": [[-2.67, -0.97, -0.5], [-0.92, -3.31, -0.82], [-0.29, -0.54, -1.8]]}, {"site": "O6", "mean": -2.57, "tensor": [[-3.16, -0.82, -0.54], [-0.72, -2.69, -0.21], [-0.39, -0.02, -1.85]]}]}, "structure": {"cell": {"a": 5.415, "b": 5.543, "c": 7.83, "beta": 90.3}, "sites": [["Na", "2a", 0.246, 0, 0.0007], ["Sm", "2a", 0.2627, 0.0906, 0.5001], ["Co", "2a", 0.2505, 0.5391, 0.7525], ["W", "2a", 0.2418, 0.535, 0.2328], ["O", "2a", 0.0448, 0.219, 0.7793], ["O", "2a", 0.0715, 0.2414, 0.2148], ["O", "2a", 0.1563, 0.508, 0.4936], ["O", "2a", 0.3302, 0.5652, 0.0107], ["O", "2a", 0.4446, 0.8082, 0.3092], ["O", "2a", 0.4725, 0.835, 0.6927]], "relaxed_in": "r²SCAN+U (U = 2.3 eV on Co and 3 eV on W)", "starting_structure": "a calculated one from the Open Quantum Materials Database"}, "ground_state": {"method": "r²SCAN+U", "program": "our DFT code", "energy_above_hull_meV_per_atom": 0, "magnetic_order_without_4f_moments": "antiferromagnetic"}, "run_times": {"this_property": ["Our DFT code, HSE06 single point (40 atoms, 12 k-points, spin-polarised): 18 min on 16 vCPUs (AMD EPYC).", "Our DFT code, HSE06 DFPT permittivity and Born charges with their ground state (40 atoms, 12 k-points, spin-polarised): 69 min on 32 vCPUs (Intel Xeon).", "Together these used 41 vCPU-hours."]}}